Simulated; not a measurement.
{"title": "PF₃ breaking its P–F bond, on bare tetragonal SrTiO₃(001), SrO-ended", "sort": "an etchant's dissociation", "process": "chemical etching, by neutral molecules or atoms in a vacuum, with no ions, light or solvent", "equation": "the surface + PF₃(g) → F (on 3 Sr and 1 Ti) + PF₂ (on 1 O and 2 Sr), with the surface's Ti57–O89, Sr81–O89 and Sr86–O89 parted, where F98 has taken O89's site", "notation": "A star marks an atom that is bound to the rest of the solid, a dot a dangling bond, and (g) one molecule or atom in the gas.", "surface": "bare tetragonal SrTiO₃(001), SrO-ended.", "molecules": ["PF₃, phosphorus trifluoride"], "series": [{"series": "A molecule breaks one of its bonds on a bare surface (the surface: bare tetragonal SrTiO₃(001), SrO-ended)", "what_changes": "the etchant", "here": "PF₃"}, {"series": "A molecule breaks one of its bonds on a bare surface (the etchant: PF₃)", "what_changes": "the surface and its site", "here": "bare tetragonal SrTiO₃(001), SrO-ended"}], "method": {"slab": "The slab was cut from the bulk crystal, with 5 planes, of which the lowest 2 are held. Its back is bare and relaxed. For this record DFT relaxed all but the 40 held atoms of the slab's 96 (Sr₂₄Ti₁₆O₅₆), in a periodic cell of 11.00 by 11.00 Å at 90° (1.21 nm²) that is 25 Å high.", "dft": "Plane-wave PAW DFT, with a cutoff of 570 eV (around which the plane waves fade out), a 2×2 mesh of k-points shifted from Γ by 0.5 and 0.5 of a step, Gaussian smearing of 0.01 eV and a dipole correction. Each gas is one molecule in a box, at the same cutoff. Structures were converged on r²SCAN+rVV10's own forces, to 0.03 eV/Å unless a doubt says otherwise, by our optimiser, in which a learned potential only chooses the next point. Each energy is then a single point with a search for lower electronic states, magnetic ones included. The values in HSE06-D3(BJ), rev-vdW-DF2, RPBE and ωB97M-V are such single points on r²SCAN+rVV10's structures, and not those methods' own minima or saddles. RPBE has no dispersion term, so can put a state that dispersion binds, as it does a large adsorbed molecule, far too high.", "search": "Paths were searched with the potential PET-MAD (PET-MAD-S 1.6, learned from r²SCAN without spin), with D3(BJ) added. From 1 choice of reacting atoms it relaxed 112 poses with the bonds half made, tried to climb from 19 of them to saddles, and drove the bonds from 10 other starts, and found 8 paths, repeats included. 4 of the lowest paths were then tried in DFT. The record gives one that runs downhill from the gas if there is one, and otherwise the lowest, preferring those without side reactions. Each saddle has a negative curvature in DFT, and was followed down on both sides. A lower path, or another reaction altogether, may exist. Any barrier between the gas and the path's start wasn't searched for in DFT. Beside those counts, a second search from 40 new starts, with another learned potential, offered DFT two further paths. The lowest product was sought from poses of the whole gas, and then by 626 relaxations in another learned potential, with the fragments set down at random sites or as in like cases' products. DFT relaxed 8 of the forms that those searches gave. The times that are listed leave out those searches' runs on the potentials.", "zero_point_terms": "They are harmonic, from the vibrations of 10 atoms at and around the reacting bonds, with all the others held.", "warnings": "The optimiser's points go through the program's interface for dynamics, which can warn of a trajectory's energy whenever the search jumps to an unrelated structure. A real change of electronic state at a given structure shows against its single point, and is then listed as a doubt."}, "known_errors": ["This sort of step hasn't been checked against measurements. Where 17 saddles from the same search were set against experiments, mostly for small molecules on silicon and metals, r²SCAN+rVV10's energy from the gas was off by 0.38 eV on average (70% of their mean size), and too low in 16.", "In a random 44 steps with a whole barrier, a harder search from another seed moved that by a mean 0.04 eV (3%), and lowered no highest saddle by over 0.05 eV, but in two it found only a barrier 0.3 or 0.5 eV (5 or 48%) higher. Of eight with a partial or stray path, it lowered one by 1.05 eV (75% of those barriers' mean). Of 11 with no barrier, it gave a saddle in one. ", "Energies are electronic ones, extrapolated to no smearing, with no zero-point, thermal or entropy terms and no spin–orbit coupling. They hold for this slab and coverage, and the slab's size wasn't varied for this case.", "The usual search tries only some starts, at nearby pairs of sites, so for a dissociation it can miss a much easier route, such as an attack from another side or by a farther atom."], "doubts": ["This slab is the plain cut of the crystal's low-temperature form, and leaves out any reconstruction of the real face.", "Some of these results are doubtful; see the notes after them."], "reacting_bonds": {"mechanism_searched": "One P–F bond parts. The halves were drawn towards open atoms of the surface, but are free to end anywhere, or to part further.", "site_and_mechanism": "with F drawn to Sr and P to O", "bonds_to_break": ["F98–P97"], "pairs_that_the_search_drew_together": ["Sr81–F98", "O89–P97"]}, "outcome": "One saddle was found on the path. The lowest product found with no other bond of the gas parted, no halogen in an anion's site and no new bond between anions is F (on 2 Sr) + PF₂ (on 1 O and 2 Sr). DFT also met a lower product, in which F98 has taken O89's site, for a reaction energy of -3.20 eV in r²SCAN+rVV10.", "values": [{"quantity": "barrier, for a later part of the step", "definition": "The energy of the saddle less that of the path's start.", "eV": {"r²SCAN+rVV10": 0.1, "HSE06-D3(BJ)": 0.04, "rev-vdW-DF2": 0.04, "RPBE": -0.32, "ωB97M-V": 0.09}, "agreement": "The slab's 4 methods with dispersion span 0.06 eV. RPBE, without dispersion, has the opposite sign to r²SCAN+rVV10.", "zero_point_term_to_add_eV": {"r²SCAN+rVV10": 0.0}}, {"quantity": "saddle's energy from the gas, for a later part of the step", "definition": "The energy of the saddle less that of the reactants apart. It's negative where the saddle lies below the gas's level.", "eV": {"r²SCAN+rVV10": -2.77, "HSE06-D3(BJ)": -2.84, "rev-vdW-DF2": -2.6, "RPBE": -2.36, "ωB97M-V": -2.76}, "agreement": "The slab's 4 methods with dispersion agree on the sign, and span 0.24 eV, or 9% of r²SCAN+rVV10's value. RPBE, without dispersion, has the same sign as r²SCAN+rVV10.", "zero_point_term_to_add_eV": {"r²SCAN+rVV10": 0.02}}, {"quantity": "reverse barrier, for a part of the step", "definition": "The energy of the saddle less that of the path's end.", "eV": {"r²SCAN+rVV10": 0.34, "HSE06-D3(BJ)": 0.27, "rev-vdW-DF2": 0.26, "RPBE": 0.18, "ωB97M-V": 0.33}, "agreement": "The slab's 4 methods with dispersion span 0.08 eV, or 24% of r²SCAN+rVV10's value.", "zero_point_term_to_add_eV": {"r²SCAN+rVV10": 0.0}}, {"quantity": "largest rise", "definition": "Each method's own largest rise from one state to a later one, between the reactants and the products, among the states that it calculated. In r²SCAN+rVV10 it's from the path's start to the saddle.", "eV": {"r²SCAN+rVV10": 0.1, "HSE06-D3(BJ)": 0.04, "rev-vdW-DF2": 0.04, "RPBE": 0.0, "ωB97M-V": 0.09}, "agreement": "The slab's 4 methods with dispersion span 0.06 eV.", "zero_point_term_to_add_eV": {"r²SCAN+rVV10": 0.0}}, {"quantity": "reaction energy", "definition": "The energy of the path's end less that of the reactants apart. It's negative where the step releases energy. The product is the minimum in which this path ends, and may not be the lowest.", "eV": {"r²SCAN+rVV10": -3.11, "HSE06-D3(BJ)": -3.11, "rev-vdW-DF2": -2.87, "RPBE": -2.54, "ωB97M-V": -3.09}, "agreement": "The slab's 4 methods with dispersion agree on the sign, and span 0.24 eV, or 8% of r²SCAN+rVV10's value. RPBE, without dispersion, has the same sign as r²SCAN+rVV10.", "zero_point_term_to_add_eV": {"r²SCAN+rVV10": 0.02}}, {"quantity": "reaction energy to the lowest product found, with no further reaction", "definition": "The energy of the same bond's splitting, to the lowest product of a separate search over sites and conformers, which a learned potential proposed and DFT relaxed. No path to that product was calculated. This case's series take this value. In it P97 is bonded to O89, F100, F99 and Sr86; F98 is bonded to Sr82 and Sr86. The lowest product also has Ti57–O89 and Sr86–O89 parted, which its energy includes. The path's own product is lower, but has reacted further.", "eV": {"r²SCAN+rVV10": -2.5, "HSE06-D3(BJ)": -2.65, "rev-vdW-DF2": -2.38, "RPBE": -2.22, "ωB97M-V": -2.43}, "agreement": "The slab's 4 methods with dispersion agree on the sign, and span 0.27 eV, or 11% of r²SCAN+rVV10's value. RPBE, without dispersion, has the same sign as r²SCAN+rVV10."}], "states": {"about": "All of these are r²SCAN+rVV10's, unless a key names another method. An atom's number is its place in the cell, and a bonded neighbour is any atom within about 1.3 times the sum of the covalent radii, which at a saddle can be a mere contact. Energies count from the surface before the step, with any arriving gas far away. An imaginary wavenumber is from DFT's curvature along a direction that the optimiser's model gave, so its size is a lower limit. A slab's gap and edges are those of the whole thin slab at its k-points, surface states and underside included, so they aren't the material's own. Those points omit Γ, so they can overstate even the slab's gap, and serve only to compare states. Where a molecule has no bound empty level, its LUMO is a state of its box. The dipole is the whole cell's, and is positive where its positive end is on top.", "in_order": [{"state": "the surface before the step", "is": "a minimum", "bonded_neighbours_Å": {"Sr81": "8 O at 2.56 to 2.76", "O89": "Ti57 1.92, Sr83 2.75, Sr86 2.76, Sr85 2.76, Sr81 2.76"}, "bader_charges_e": {"Sr81": 1.61, "O89": -1.39}, "gap_eV": {"r²SCAN+rVV10": 2.74, "HSE06-D3(BJ)": 3.88}, "band_edges_from_the_vacuum_eV": {"r²SCAN+rVV10": {"highest_filled": -4.13, "lowest_empty": -1.4}, "HSE06-D3(BJ)": {"highest_filled": -4.77, "lowest_empty": -0.89}}, "dipole_e_Å": 0.0}, {"state": "the arriving gas", "is": "a molecule of PF₃", "lengths_Å": {"F98–P97": 1.57}, "bonded_neighbours_Å": {"P97": "F98 1.57, F100 1.57, F99 1.57", "F98": "P97 1.57"}, "bader_charges_e": {"P97": 2.46, "F98": -0.82}, "homo_lumo_gap_eV": {"r²SCAN+rVV10": 7.1, "HSE06-D3(BJ)": 8.03}}, {"state": "the path's start", "is": "a minimum", "energy_eV": -2.87, "lengths_Å": {"F98–P97": 1.98, "Sr81–F98": 2.56, "O89–P97": 1.56}, "bonded_neighbours_Å": {"Sr81": "F98 2.56, F100 2.64, O66 2.60, O69 2.61, O91 2.64, O74 2.64, O94 2.78, O77 2.79, O93 3.04", "O89": "P97 1.56, Ti57 2.50, Sr83 2.53, Sr86 2.72, Sr85 3.05", "P97": "O89 1.56, F100 1.68, F99 1.79, F98 1.98", "F98": "P97 1.98, Sr81 2.56, Sr86 2.59"}, "bader_charges_e": {"Sr81": 1.65, "O89": -1.57, "P97": 2.29, "F98": -0.81, "sum over the atoms from the gas": -0.2}, "gap_eV": {"r²SCAN+rVV10": 2.72, "HSE06-D3(BJ)": 3.87}, "dipole_e_Å": -0.78, "other_bonds_since_the_reactants": "Sr81–F100, Sr85–F99, Sr85–F100 and Sr86–F98 formed, and Ti57–O89 parted"}, {"state": "the saddle", "is": "a saddle", "energy_eV": -2.77, "lengths_Å": {"F98–P97": 2.66, "Sr81–F98": 2.38, "O89–P97": 1.52}, "imaginary_wavenumber_per_cm": 46, "bonded_neighbours_Å": {"Sr81": "F98 2.38, F100 2.79, O69 2.56, O74 2.68, O66 2.70, O91 2.74, O94 2.77, O77 2.82, O93 3.04", "O89": "P97 1.52, Sr83 2.48, Sr85 2.64", "P97": "O89 1.52, F99 1.65, F100 1.70", "F98": "Sr86 2.31, Sr81 2.38"}, "bader_charges_e": {"Sr81": 1.66, "O89": -1.56, "P97": 2.34, "F98": -0.85, "sum over the atoms from the gas": -0.2}, "gap_eV": {"r²SCAN+rVV10": 2.71, "HSE06-D3(BJ)": 3.86}, "dipole_e_Å": -0.91, "other_bonds_since_the_reactants": "Sr81–F100, Sr85–F100 and Sr86–F98 formed, and Ti57–O89, Sr81–O89 and Sr86–O89 parted"}, {"state": "the path's end", "is": "a minimum", "energy_eV": -3.11, "lengths_Å": {"F98–P97": 2.7, "Sr81–F98": 2.66, "O89–P97": 1.52}, "bonded_neighbours_Å": {"Sr81": "O69 2.52, O66 2.58, O91 2.71, O94 2.72, O77 2.75, O74 2.85, O93 2.89, F98 2.66, F100 2.76", "O89": "P97 1.52, Sr83 2.64, Sr85 2.67", "P97": "O89 1.52, F99 1.61, F100 1.71", "F98": "Ti57 2.15, Sr86 2.48, Sr81 2.66, Sr83 2.92"}, "bader_charges_e": {"Sr81": 1.65, "O89": -1.55, "P97": 2.33, "F98": -0.85, "sum over the atoms from the gas": -0.21}, "gap_eV": {"r²SCAN+rVV10": 2.73, "HSE06-D3(BJ)": 3.88}, "dipole_e_Å": -0.84, "other_bonds_since_the_reactants": "Ti57–F98, Sr81–F100, Sr83–F98, Sr85–F100 and Sr86–F98 formed, and Ti57–O89, Sr81–O89 and Sr86–O89 parted"}]}, "structures": {"about": "Positions in Å of the reacting groups and the atoms that hold them, with the vacuum along +z. The minima and saddles are r²SCAN+rVV10's. The slab is periodic in its plane, so two bonded atoms may be printed a cell apart.", "the path's start": "Ti57 11.00 0.00 11.79; Sr81 13.85 -0.12 13.81; Sr83 8.13 0.02 13.69; Sr85 10.94 2.84 13.78; Sr86 11.02 -2.79 13.78; O89 10.60 -0.15 14.25; P97 10.97 0.07 15.75; F98 12.34 -1.34 15.48; F99 10.02 1.58 15.82; F100 12.30 1.09 15.57", "the saddle": "Ti57 11.01 0.00 11.76; Sr81 13.76 -0.10 13.85; Sr83 8.15 0.03 13.77; Sr85 10.92 2.87 13.81; Sr86 11.02 -2.88 13.74; O89 9.87 0.96 15.29; P97 10.86 0.92 16.45; F98 11.77 -0.98 14.82; F99 10.68 2.45 17.03; F100 12.27 1.43 15.65", "the path's end": "Ti57 11.01 -0.01 11.77; Sr81 13.79 -0.01 13.75; Sr83 8.27 0.06 13.79; Sr85 11.00 2.81 13.82; Sr86 11.03 -2.84 13.67; O89 9.80 1.22 15.60; P97 10.84 0.48 16.43; F98 11.15 -0.37 13.89; F99 10.99 1.40 17.75; F100 12.28 1.11 15.76"}, "notes_on_the_results": {"doubts": ["The path starts from an adduct, with O89–P97 formed already. No saddle was located for that, and any adsorption energy may be an adduct's.", "At the saddle none of the step's own bonds is clearly forming or breaking: each is either well beyond a bond's length or little changed by the unstable mode, in which F98 moves most. So it's either a very loose saddle or that of another motion on the way, such as a group's turning. Values that rest on it are this path's, and a better path may lie lower."]}, "run_times": ["search for the step's paths with the learned potential PET-MAD and D3(BJ) (100 atoms): 3,498 s on 16 vCPUs (AMD EPYC).", "starts for a second search with the learned potential PET-MAD and D3(BJ) (100 atoms): 437 s on 8 vCPUs (AMD EPYC).", "searches for saddles and their ends with a learned potential, and not DFT (100 atoms): 49 s on one shared H100.", "single points on a second search's paths with the learned potential PET-MAD and D3(BJ) (100 atoms): 115 s on 4 vCPUs (AMD EPYC).", "r²SCAN+rVV10 relaxation, with the learned potential PET-MAD choosing the steps, 9 runs (96 to 100 atoms): 88 to 331 s each on 16 vCPUs (AMD EPYC 9755, Intel Xeon 6975P-C).", "r²SCAN+rVV10 single point, with a search for lower electronic states, 12 runs (96 to 100 atoms): 232 to 528 s each on 16 vCPUs (AMD EPYC, AMD EPYC 9755, Intel Xeon, Intel Xeon 6975P-C).", "r²SCAN+rVV10 relaxation of a molecule in the DFT code, with the learned potential PET-MAD choosing the steps (4 atoms): 31 s on 8 vCPUs (AMD EPYC).", "r²SCAN+rVV10 single point of a molecule in the DFT code, with a search for lower electronic states (4 atoms): 29 s on 8 vCPUs (AMD EPYC).", "r²SCAN+rVV10 search for saddles and their ends in the DFT code, with the learned potential PET-MAD choosing the steps (100 atoms): 2,866 s on 16 vCPUs (Intel Xeon).", "rev-vdW-DF2 single point, with a search for lower electronic states, 2 runs (96 to 100 atoms): 112 to 223 s each on 16 vCPUs (AMD EPYC, AMD EPYC 9755).", "RPBE single point, with a search for lower electronic states, 2 runs (96 to 100 atoms): 116 to 153 s each on 16 vCPUs (AMD EPYC, Intel Xeon 6975P-C).", "HSE06-D3(BJ) single point, with a search for lower electronic states (100 atoms): 29 s on one H100.", "ωB97M-V single point, with a search for lower electronic states (100 atoms): 96 s on one H100.", "rev-vdW-DF2 single point of a molecule in the DFT code, with a search for lower electronic states (4 atoms): 20 s on 8 vCPUs (AMD EPYC).", "RPBE single point of a molecule in the DFT code, with a search for lower electronic states (4 atoms): 9 s on 8 vCPUs (AMD EPYC).", "HSE06-D3(BJ) single point of a molecule in the DFT code, with a search for lower electronic states (4 atoms): 22 s on 8 vCPUs (AMD EPYC).", "ωB97M-V single point of a molecule in the DFT code, with a search for lower electronic states (4 atoms): 47 s on 8 vCPUs (AMD EPYC).", "HSE06-D3(BJ) single point, with a search for lower electronic states (96 atoms): 1,374 s on 16 vCPUs (AMD EPYC).", "a run of the DFT code that needed more memory (96 atoms): 5,654 s on 16 vCPUs (Intel Xeon).", "ωB97M-V single point, with a search for lower electronic states (96 atoms): 2,396 s on 32 vCPUs (Intel Xeon).", "rev-vdW-DF2 single points on 3 structures in the DFT code, with a search for lower electronic states (100 atoms): 337 s on 16 vCPUs (AMD EPYC).", "RPBE single points on 3 structures in the DFT code, with a search for lower electronic states (100 atoms): 437 s on 16 vCPUs (Intel Xeon).", "HSE06-D3(BJ) single points on 3 structures in the DFT code, with a search for lower electronic states (100 atoms): 89 s on one H100.", "ωB97M-V single points on 3 structures in the DFT code, with a search for lower electronic states (100 atoms): 311 s on one H100.", "r²SCAN+rVV10 force constants by finite differences in the DFT code, 4 runs (96 to 100 atoms): 1,068 to 1,320 s each on 16 vCPUs (AMD EPYC, AMD EPYC 9755).", "r²SCAN+rVV10 force constants by finite differences in the DFT code (4 atoms): 97 s on 8 vCPUs (AMD EPYC)."]}